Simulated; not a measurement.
{"property": "adsorption energy", "adsorbate": "H2Se", "adsorbate_name": "hydrogen selenide", "adsorbate_formula": "H2Se", "surface": "amorphous SiO₂ with 4.1 OH per nm²", "series": ["Adsorption of the hydrides of Ge, As, Se and Br on amorphous SiO₂ with 4.1 OH per nm², changing the element", "Adsorption of the hydrides of group 16 on amorphous SiO₂ with 4.1 OH per nm², changing the element", "Adsorption of H2Se on hydroxylated amorphous oxides, changing the oxide", "Adsorption of H2Se on hydroxylated SiO₂, changing its form and face", "Adsorption of H2Se on the metals, nitrides and oxides that meet in selective deposition, changing the surface"], "definition": "The energy of the slab with one adsorbate, less those of the relaxed clean slab and the free adsorbate, so that a negative one means binding. It has no zero-point, thermal or spin–orbit term.", "method": "Plane-wave PAW DFT, with a dipole correction and Gaussian smearing of 0.01 eV, extrapolated to none. r²SCAN+rVV10 relaxed the slabs at a cutoff of 570 eV with the Γ point. rev-vdW-DF2, RPBE-D3, HSE06-D3 and ωB97M-V are self-consistent single points on those structures, at 510 eV (570 for ωB97M-V). D3 is the dftd3 library's, with zero damping for RPBE and Becke–Johnson damping for HSE06. The free adsorbate is in a box, at Γ. The DFT code's cutoffs are the middle of a smooth edge, and its single points have its search for lower electronic states. The slab's runs have no spin, and that with the adsorbate was tested for a magnetic state.", "slab": "The slab was cut from a glass that the learned potential PET-MAD-S 1.6 quenched from the melt, and that r²SCAN+rVV10 relaxed to zero stress. Its lower part is held, and the cut bonds there are capped with H or OH. That potential chose which silanols to condense, and annealed the top, and r²SCAN+rVV10 then chose among several forms. Its cell has 60 O, 29 Si and 12 H, and one adsorbate on one side, which is 0.69 per nm².", "search": "The learned potential PET-MAD with D3 proposed poses from 80 starts and 24 further moves. DFT took a few steps in 10 trials, and went on to relax 4. The search was for the whole molecule, and didn't look for its reactions, whose products may lie much lower. Starts were put in contact, so a barrier may lie between the gas and a structure here.", "known_errors": "Against 14 measured energies of small molecules on hydroxylated silica, r²SCAN+rVV10 failed our check. It missed them by 0.51 eV on average (95% of their mean), mostly binding too strongly, and changes between like cases by 0.30 eV (326%). The other methods' errors in the energies were 83% in rev-vdW-DF2, 78% in RPBE-D3, 101% in HSE06-D3 and 93% in ωB97M-V. All but one of those cases set a powder against the best site of a small patch of glass, which has deep hollows and strained Si. They leave out additions across a Si–O bond, by a rule made after the first results. On quartz, the one crystal, r²SCAN+rVV10's error was 5%. None of those adsorbates had Se. In 76 adsorptions of molecules on silicon and, less often, its oxide and nitride, mostly weak ones, the mean differences from our values corrected to CCSD(T) were 8% (0.05 eV) for r²SCAN+rVV10, 10% for rev-vdW-DF2, 12% for ωB97M-V, 15% for RPBE-D3 and 17% for HSE06-D3. In 70 random cases, two searches that were at least as thorough as this one differed by over 0.05 eV in five (by up to 1.2 eV, or about 50%), and in a sixth only one of them found a minimum with the molecule whole. So a lower structure is missed in a few per cent or more. In 25 cases, 1.3 to 2 times the area moved the energy by 0.02 eV on average (1%), and 0.19 at most. In 27 cases on nine crystalline faces, a slab half as thick again moved it by 0.01 eV on average (1%) and 0.08 at most, but on rutile TiO₂(110) the thickness moved it by up to 0.3 eV (12%). ", "notes": ["This is one patch of 1.5 nm² of one glass, whose sites differ from each other and from other patches'. It has strained small rings, and hollows about 5 Å deep.", "The energies here count from a higher, metastable form."], "adsorption_energy_eV": {"r²SCAN+rVV10": -0.5, "rev-vdW-DF2": -0.49, "RPBE-D3": -0.5, "HSE06-D3": -0.57, "ωB97M-V": -0.47}, "agreement": "The 5 functionals agree on the sign. They span 0.10 eV, or 20% of r²SCAN+rVV10's value.", "log10_of_the_desorption_rate_per_s": {"about": "Only an estimate, which takes the binding energy for the barrier. Its prefactor of 1e15 per second is assumed, and could be off by two or three powers of ten. Each 0.1 eV of error in the energy is about another, and r²SCAN+rVV10 mostly binds too strongly, so the true rate is probably higher, and may lie outside the range. A reaction may come first.", "150 °C": {"r²SCAN+rVV10": 9, "range_over_the_functionals": [8, 9]}, "300 °C": {"r²SCAN+rVV10": 11, "range_over_the_functionals": [10, 11]}}, "in_r²SCAN+rVV10": {"geometry": {"about": "A bond here is a distance within 0.4 Å of the sum of two covalent radii, or 0.3 Å with H.", "binding": "No atom of it is within bonding distance of the surface. It accepts 1 hydrogen bond.", "hydrogen_bonds_ang": [{"surface O–H···Se": 2.38}], "height_of_its_lowest_Se_over_the_outermost_O_ang": -0.14, "its_most_changed_bonds_free_and_adsorbed_ang": {"Se–H": [[1.463, 1.467], [1.463, 1.462]]}, "largest_move_in_the_slab_but_for_H_ang": {"O": 0.04}, "shortest_distance_to_its_periodic_images_ang": 10.79}, "parts_of_the_energy_eV": {"straining_the_slab": 0.02, "straining_the_adsorbate": 0.0, "joining_the_two_in_those_shapes": -0.52}, "rVV10's_term_within_the_whole_eV": -0.15, "bader_charges_e": {"net_on_the_adsorbate's_atoms": 0.07, "at_its_closest_bonds_before_and_after": {"surface H (which had bonds to 1 O)": [0.62, 0.61], "adsorbate Se (which had bonds to 2 H)": [0.15, 0.18]}}, "dipole_of_the_free_adsorbate_debye": 0.66, "shift_of_the_vacuum_level_on_adsorption_eV": 0.07, "vibrations": {"about": "Harmonic and unscaled. The slab is fixed. Modes against the surface are rough, and those under 100 cm⁻¹ aren't listed.", "free_per_cm": [2440, 2426, 1061], "adsorbed_per_cm": [2447, 2411, 1049, 348, 265, 168], "change_of_zero_point_energy_on_adsorption_eV": 0.06}, "other_relaxed_structures": [{"binding": "No atom of it is within bonding distance of the surface, and it has no ordinary hydrogen bond.", "energy_from_the_same_zero_eV": -0.34}], "structure": {"about": "In Å, from the slab's nearest atom, with z along the outward normal.", "cell_ang": [[12.048, 0.0, 0.0], [-0.184, 12.041, 0.0], [0.0, 0.0, 28.0]], "adsorbate": ["Se 1.75 -1.60 0.13", "H 1.48 -2.15 -1.19", "H 2.83 -0.76 -0.41"], "nearest_atoms_of_the_slab": ["H 0.00 0.00 0.00", "O 2.14 -2.77 -3.68", "O -0.59 -3.76 -0.15", "O 1.90 -0.11 -3.28", "O -1.11 -2.86 -2.50", "Si 1.49 -1.37 -4.25", "O -0.75 0.63 -0.07", "Si 2.20 -4.41 -3.77", "H -0.67 -4.34 0.60", "Si -1.55 -4.00 -1.44", "O -0.12 -1.40 -4.36", "O 3.14 -5.10 -2.64", "O 0.71 -4.95 -3.53", "O 2.17 2.48 -2.19", "Si 1.37 1.44 -3.16"]}}, "orbital_levels_from_the_vacuum_eV": {"about": "A thin slab's edges differ from a thick crystal's, and may be those of either face. An empty level within 1.2 eV of the vacuum is left out.", "r²SCAN+rVV10": {"clean_slab_over_the_whole_zone": {"highest_filled": -8.15, "lowest_empty": -1.94}, "free_adsorbate": {"highest_filled": -6.19}, "with_the_adsorbate_on_the_mesh": {"highest_filled": -6.99, "lowest_empty": -2.02, "shares_of_those_on_the_adsorbate": [0.84, 0.06]}}, "HSE06": {"clean_slab_over_the_whole_zone": {"highest_filled": -9.09, "lowest_empty": -1.75}, "free_adsorbate": {"highest_filled": -6.74}, "with_the_adsorbate_on_the_mesh": {"highest_filled": -7.48, "lowest_empty": -1.81, "shares_of_those_on_the_adsorbate": [0.85, 0.07]}}}, "runs_below": "They are those on the slab with its adsorbate, and any that ran out of memory. The references' had like inputs, and are left out with their warnings. The first steps were stopped after six on purpose, which the DFT code can call a failure.", "run_times": ["search for poses with the learned potential PET-MAD-S 1.6.0 and D3 (104 atoms): 803 s on 16 vCPUs (Intel Xeon).", "r²SCAN+rVV10 first steps from several poses in the DFT code, 3 runs (104 atoms): 107 to 362 s each on 8 vCPUs (AMD EPYC, Intel Xeon).", "r²SCAN+rVV10 relaxation, 4 runs (104 atoms): 106 to 126 s each on 8 vCPUs (AMD EPYC).", "r²SCAN+rVV10 forces at displaced structures, for vibrations, in the DFT code (104 atoms): 395 s on 8 vCPUs (AMD EPYC).", "r²SCAN+rVV10 single point, 3 runs (104 atoms): 85 to 140 s each on 8 vCPUs (AMD EPYC).", "rev-vdW-DF2 and RPBE single points (104 atoms): 25 s on 8 vCPUs (AMD EPYC).", "HSE06 single point (104 atoms): 14 s on one H200.", "ωB97M-V single point (104 atoms): 16 s on one H200."]}